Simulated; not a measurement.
{"formula": "Cr2O5", "space_group": "Cmcm", "property": "magnetic ground state among collinear orders", "method": {"name": "r²SCAN+U+rVV10 (U = 1 eV on Cr)", "program": "dft", "known_error": "On oxides and halides with a U in our tests, it told rightly whether a magnet has a net moment or is an antiferromagnet in 158 of 184, missed measured ordered moments by 0.3 μB on average, and gave an order to 10 of 11 that really have none. Its competing phases and elements may have used any of our builds. Put on one zero, their energies agreed within 0.13 meV per atom in nine of ten, but about one magnetic run in fifty ended in another state."}, "notes": ["The moments are spins alone, and a site's is that within a sphere whose radius is about 0.4 of its atom's shortest bond.", "A label such as O2 counts that element's sites, in the structure's order.", "In our tests on oxides, the gap in r²SCAN with a U missed measured ones by 0.5 eV on average, and was about as often too wide as too narrow."], "caution": "Some of these results are doubtful; see the notes after them.", "structure": {"cell": {"a": 3.578, "b": 9.992, "c": 10.812}, "sites": [["Cr", "8f", 0, 0.2014, 0.1006], ["O", "4c", 0, 0.2732, 0.25], ["O", "8f", 0, 0.048, 0.1157], ["O", "8f", 0, 0.2506, 0.5692]], "relaxed_in": "r²SCAN+U+rVV10 (U = 1 eV on Cr)", "starting_structure": "a calculated one from the Alexandria database"}, "values": {"magnetic_order": "antiferromagnetic", "kind_of_order_is_decided_in_this_method": true, "net_moment_μB_per_formula_unit": 0.0, "site_moments_μB": {"Cr": [0.74, -0.74], "O2": [0.14, -0.14]}, "list_of_orders": [{"order": "the ground state's order (spins opposed in none of the Cr–Cr pairs at 2.97 Å, all at 3.21 Å, none at 3.60 Å and none at 4.57 Å)", "energy_meV_per_magnetic_atom": -65}, {"order": "spins opposed in none of the Cr–Cr pairs at 2.97 Å, all at 3.21 Å, none at 3.60 Å and all at 4.57 Å", "energy_meV_per_magnetic_atom": -64}, {"order": "spins opposed in all of the Cr–Cr pairs at 2.97 Å, all at 3.21 Å, none at 3.60 Å and all at 4.57 Å", "energy_meV_per_magnetic_atom": -56}, {"order": "spins opposed in all of the Cr–Cr pairs at 2.97 Å, all at 3.21 Å, none at 3.60 Å and none at 4.57 Å", "energy_meV_per_magnetic_atom": -56}, {"order": "spins opposed in half of the Cr–Cr pairs at 2.97 Å, all at 3.21 Å, all at 3.60 Å and none at 4.57 Å", "energy_meV_per_magnetic_atom": -43}, {"order": "parallel spins", "energy_meV_per_magnetic_atom": 0}]}, "ground_state": {"method": "r²SCAN+U+rVV10", "program": "dft", "energy_above_hull_meV_per_atom": 142}, "notes_on_the_results": {"notes": ["By their coarse meshes of k-points, the list's energies can be several meV off.", "The crystal's relaxation moved far from the starting structure.", "Another structure of this formula, one from the Materials Project in space group Pmmn, lies 30 meV per atom below the crystal.", "Spins are parallel out to 2.98 Å, and opposed in all of the Cr–Cr pairs at 3.23 Å and in none at 3.58 Å. The spins form (001) layers 2.2 to 3.2 Å apart, two up and two down. The pairs that O bridges at over 140° are Cr–O–Cr at 3.58 Å (144°), all parallel.", "This is the lowest state found from 19 collinear starts. The list's distances and energies, per Cr, are from rougher runs with fewer k-points, on the structure relaxed from parallel spins. With the two compared states relaxed and with the full k-points, this state lies 71 meV per Cr below parallel spins. The list leaves out further states, from −43 up.", "The electrons with a U may settle in several states, and this is the lowest that a search found in this cell."]}}